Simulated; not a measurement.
{"formula": "Cu2ZnSiS4", "space_group": "I-42m", "property": "point defect", "of": {"defect": "Li on Zn's site"}, "method": {"name": "r²SCAN supercell at one k-point, searched from several starting structures in PBEsol, corrected for its size, and set against HSE06's band edges", "program": "VASP 6.6.1, with our DFT code for the band edges and the permittivity, and pydefect 0.10.1 for the correction", "known_error": "Twenty-four acceptors' levels were 0.26 eV from measured ones on average, and mostly too deep; formation energies were 0.5 eV off for Schottky and Frenkel pairs, nearly all in halides, and a like calculation of neutral oxygen vacancies was 0.8 eV off."}, "notes": ["Charges from +1 to −1 were calculated, in a supercell of 48 atoms whose images lie 9.8 Å apart. There, at one mean-value k-point, away from Γ, VASP relaxed eight defect structures with PBEsol, and then, with r²SCAN, the best at each charge that the defect held. A relaxation stops, often at its first step in the second functional, once it is predicted to gain under 4 meV more in the first or 8 meV in the second, and that gain is counted. One that runs out of steps may have up to 50 meV left. The size correction (after Kumagai and Oba) uses a static permittivity of 8.4 to 9.4 by axis.", "The remaining notes are on the crystal's structure and ground state.", "r²SCAN puts Cu's and Ag's filled d levels too high, so such a compound's gap is typically 0.6 to 1.1 eV too narrow, and can close."], "caution": "Some of these results are doubtful; see the notes after them.", "values": {"host_band_gap_eV": 2.54, "stable_charges": [0, -1], "transition_levels": [{"charges": "0/-1", "above_valence_band_eV": 0.15, "below_conduction_band_eV": 2.39, "kind": "shallow acceptor"}], "formation_energy_with_fermi_level_at_valence_band_top_eV": {"0": 0.78, "-1": 0.93}, "formation_energy_with_fermi_level_in_mid_gap_eV": -0.34, "growth_for_these_energies": {"favours_the_defect": "most", "chemical_potentials_from_elements_at_0_K_eV": {"Li": -2.01, "Zn": -1.11}, "in_equilibrium_with": ["solid Cu₃SiS₄ from Alexandria", "solid Li₂ZnSiS₄ from OQMD"]}}, "structure": {"cell": {"a": 5.225, "c": 10.486}, "sites": [["Cu", "4d", 0, 0.5, 0.25], ["Zn", "2a", 0, 0, 0], ["Si", "2b", 0, 0, 0.5], ["S", "8i", 0.2333, 0.2333, 0.3772]], "relaxed_in": "r²SCAN", "starting_structure": "a calculated one from the Alexandria database"}, "ground_state": {"method": "r²SCAN", "program": "our DFT code", "energy_above_hull_meV_per_atom": 0, "magnetic_order": "none"}, "notes_on_the_results": {"notes": ["Aligned by the mean electrostatic potential, HSE06's valence-band top lies 0.73 eV below r²SCAN's, and its conduction-band bottom 0.15 eV above r²SCAN's, whose gap is 1.67 eV with the supercell's settings. Unless it is said below, a deep level stays put while those edges move, so its depth changes by that edge's shift.", "The level (0/−1) is shallow: no deeper state of its hole was found by a search that began in PBEsol, and a hydrogen-like model with a calculated band mass of 0.88 free-electron masses binds it by roughly 0.15 eV.", "At a charge of −1, it has 4 S at 2.40 Å, where Zn had 4 S at 2.35 Å.", "With the Fermi level less than 1.61 eV below the conduction-band bottom its energy is below zero, so it would form until it had pushed the Fermi level back.", "Only the nearest neighbours are listed, so longer bonds may be left out. HSE06 often makes so wide a gap too narrow, by a few tenths of an eV or, in the widest, by over 2 eV, so levels may lie further from one edge or both than is given, and one just inside the true gap may be missed. The edges' error also passes into the formation energies of charged states, and of those with a shallow or localised carrier.", "Another form of this crystal is 4 meV per atom lower, so this one may be unstable to a distortion that this supercell can't hold."]}, "run_times": {"this_property": ["Our DFT code, r²SCAN single point (8 atoms, 75 k-points): 6 s on 4 vCPUs (AMD EPYC).", "Our DFT code, HSE06 single point with band energies (8 atoms, 75 k-points, bands at 3 k-points): 46 s on 16 vCPUs (AMD EPYC).", "Our DFT code, r²SCAN single point with band energies (8 atoms, 147 k-points, bands at 4 k-points): 6 s on 4 vCPUs (AMD EPYC).", "Our DFT code, r²SCAN DFPT Γ-point phonons, permittivity and Born charges with their ground state (8 atoms, 5×5×5 k-mesh, further k-points of its own for the field's response): 24 s on 16 vCPUs (AMD EPYC).", "pydefect, finite-size charge corrections, 10 runs: 2 s each on 4 vCPUs, summing to 20 s.", "Its runs, timed or not, include those on the perfect crystal, and any on an element, but not those behind its hull of competing phases."]}}